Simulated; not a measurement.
{"formula": "La2Ni3RhSb4", "space_group": "P-4m2", "property": "Mössbauer parameters", "of": {"nucleus": "121Sb"}, "method": {"name": "r²SCAN", "program": "dft", "known_error": "In our tests its isomer shifts missed 16 measured ones by 0.5 mm/s on average, and its quadrupole couplings missed 83 measured ones of various elements, three of them Sb's, by 10% in the median."}, "notes": ["The parameters are for atoms at rest. Velocities are for the γ ray of 37.13 keV. The coupling is eQVzz, for the ground level's tabulated quadrupole moment Q of −543 mb (Stone, IAEA, INDC(NDS)-0833, 2021). A site's number counts its element's sites in the structure's order.", "The isomer shift is against InSb, from the density at the nucleus by a straight line that is fitted to the measured shifts of 16 sites. In our tests that line put InSb itself at +0.47 mm/s, and not at zero. How well it ranks similar crystals hasn't been tested.", "Spin–orbit coupling is left out, which can move the gradients at and beside Sb. In our tests it moved some heavy elements' by next to nothing, and Bi's in Bi₂Se₃ by over half."], "structure": {"cell": {"a": 4.537, "c": 10.034}, "sites": [["La", "2g", 0, 0.5, 0.2426], ["Ni", "1a", 0, 0, 0], ["Ni", "2g", 0, 0.5, 0.6175], ["Rh", "1b", 0.5, 0.5, 0], ["Sb", "1c", 0.5, 0.5, 0.5], ["Sb", "1d", 0, 0, 0.5], ["Sb", "2g", 0, 0.5, 0.869]], "relaxed_in": "r²SCAN", "starting_structure": "a calculated one from the Alexandria database"}, "values": {"sites": {"Sb1": {"isomer_shift_mm_per_s": 0.23, "quadrupole_coupling_mm_per_s": 8.18, "Vzz_1e21_V_per_m2": -18.7, "asymmetry": 0, "Vzz_axis": "along c"}, "Sb2": {"isomer_shift_mm_per_s": 0.37, "quadrupole_coupling_mm_per_s": 7.92, "Vzz_1e21_V_per_m2": -18.1, "asymmetry": 0, "Vzz_axis": "along c"}, "Sb3": {"isomer_shift_mm_per_s": 2.15, "quadrupole_coupling_mm_per_s": 1.32, "Vzz_1e21_V_per_m2": -3.02, "asymmetry": 0.42, "Vzz_axis": "at right angles to c"}}, "mean_isomer_shift_mm_per_s": 1.23}, "ground_state": {"method": "r²SCAN", "program": "dft", "energy_above_hull_meV_per_atom": 14, "magnetic_order": "none"}, "notes_on_the_results": {"notes": ["By Löwdin's projections, Sb1's valence shell holds 1.63 s and 3.52 p electrons, of which the p orbital along the axis of Vzz holds 1.31 electrons, and the two across it 1.10 each on average; Sb2's valence shell holds 1.63 s and 3.53 p electrons, of which the p orbital along the axis of Vzz holds 1.31 electrons, and the two across it 1.11 each on average; Sb3's valence shell holds 1.52 s and 3.63 p electrons, of which the p orbital along the axis of Vzz holds 1.20 electrons, and the two across it 1.22 each on average. These counts move charge from anions to cations, so they compare only between sites with like neighbours, and to about 0.03 electron. In our tests such counts followed large changes of a gradient, but not always those of about 10%. In a few test crystals an s electron was worth about −19 mm/s of shift, and a p electron +1."]}, "run_times": {"this_property": ["r²SCAN single point with electric field gradients, 2 runs (10 atoms): 25 s (968 k-points) and 43 s (1,960 k-points) on 16 vCPUs (AMD EPYC).", "r²SCAN single point (10 atoms, 432 k-points): 57 s on 4 vCPUs (AMD EPYC).", "Together these used 22 vCPU-minutes."]}}